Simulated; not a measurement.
{"formula": "W3Se4S2", "space_group": "P-6m2", "property": "point defect", "of": {"defect": "S vacancy"}, "method": {"name": "DD-RSH-CAM supercell at one k-point, with the atoms held where r²SCAN+rVV10 left them after a search in PBEsol, and corrected for its size", "program": "VASP 6.6.1, with our DFT code for the band gap and the permittivities, and pydefect 0.10.1 for the correction", "known_error": "Seven anion vacancies' levels were 0.2 eV from measured ones on average."}, "notes": ["Charges from +2 to −2 were calculated, in a supercell of 81 atoms whose images lie 9.8 Å apart. There, at one mean-value k-point, away from Γ, VASP relaxed nine defect structures with PBEsol, and then, with r²SCAN+rVV10, the best at each charge that the defect held. A relaxation stops, often at its first step in the second functional, once it is predicted to gain under 4 meV more in the first or 8 meV in the second, and that gain is counted. One that runs out of steps may have up to 50 meV left. The size correction (after Kumagai and Oba) uses a static permittivity of 5.3 to 13.9 by axis.", "The remaining notes are on the crystal's structure and ground state.", "With spin–orbit coupling a gap in r²SCAN+rVV10 is usually too narrow, so it needn't be nearer the real one than the gap without."], "caution": "Some of these results are doubtful; see the notes after them.", "values": {"host_band_gap_eV": 1.17, "stable_charges": [0, -1], "further_charges_may_be_stable": true, "transition_levels": [{"charges": "0/-1", "above_valence_band_eV": 1.02, "below_conduction_band_eV": 0.15}]}, "structure": {"cell": {"a": 3.253, "c": 20.001}, "sites": [["W", "1a", 0, 0, 0], ["W", "2h", "1/3", "2/3", 0.3197], ["Se", "2g", 0, 0, 0.2356], ["Se", "2g", 0, 0, 0.4038], ["S", "2h", "1/3", "2/3", 0.0768]], "relaxed_in": "r²SCAN+rVV10", "starting_structure": "a calculated one from the Alexandria database"}, "ground_state": {"method": "r²SCAN+rVV10", "program": "our DFT code", "energy_above_hull_meV_per_atom": 21, "magnetic_order": "none"}, "notes_on_the_results": {"notes": ["The perfect crystal gains by a distortion that a defect or a carrier set off in another calculation, so it is probably unstable at 0 K, and these numbers are for the undistorted form.", "VASP then ran DD-RSH-CAM on three of the defect's structures and on the perfect cell, with the atoms held. Those are the states that were stable in r²SCAN or might become so, and the hybrid hasn't tested any other charge. The valence-band top is the perfect cell's highest level, moved by r²SCAN's step from its k-point to the true top, and the gap of 1.2 eV is DD-RSH-CAM's by our DFT code. These values leave out spin–orbit coupling, which narrows the ground state's gap by 0.14 eV. DD-RSH-CAM's share of exact exchange falls from 100% at short range to 9% at long range, which is the inverse of the crystal's electronic permittivity, and is half way between at 0.4 Å. Where a band edge is made of d levels whose shell isn't full, DD-RSH-CAM's gap can be far too wide: by 1 to 3 eV in the monoxides from MnO to NiO (Liu et al., 2020, J. Phys.: Condens. Matter 32, 015502). In our tests it is 0.7 eV too wide in TiO₂, whose shell is empty, and in LiCoO₂, whose cobalt has no moment, it is 6.5 eV where HSE06 gives 4.2.", "As the Fermi level rises through the gap, the defect's charge goes from 0 to −1. (0/−1) lies 1.02 eV above the valence-band top and 0.15 eV below the conduction-band bottom. No positive state was found to be stable in the gap.", "Counting from the valence-band top, the study from r²SCAN+rVV10's energies, in HSE06's gap of 1.1 eV, has (0/−1) at 0.90 eV. That puts (0/−1) 0.18 eV below HSE06's conduction-band bottom.", "At a charge of 0, its 3 nearest W (at first 2.43 Å away) move about 0.05 Å inwards. At a charge of −1, with one unpaired electron and 56% of the atoms' spin on one W, its 3 nearest W (at first 2.43 Å away) move by under 0.05 Å on average.", "The study in r²SCAN has these doubts, which the hybrid hasn't tested. With the Fermi level at the valence-band top, Se on S's site and a distant vacancy of Se together cost 0.5 eV less, so there this vacancy may turn into such a pair.", "The remaining notes are on the crystal's structure and ground state.", "At its size, the gap in r²SCAN+rVV10 is typically 20 to 40% too narrow, by our tests, and can be under half the real one."]}, "run_times": {"this_property": ["Our DFT code, r²SCAN DFPT permittivity and Born charges with their ground state (9 atoms, 200 k-points, further k-points of its own for the field's response): 26 s on 16 vCPUs (AMD EPYC).", "Our DFT code, RPA@r²SCAN dielectric matrix at one q-point with its ground state (9 atoms, 9 k-points, 765 empty bands, 150 eV screening cutoff): 31 s on 16 vCPUs (Intel Xeon).", "Our DFT code, DD-RSH-CAM single point, 2 runs (9 atoms, 128 k-points): 76 to 88 s each on 16 vCPUs (Intel Xeon).", "Our DFT code, DD-RSH-CAM's screened stand-in single point with band energies (9 atoms, 128 k-points, bands at 3 k-points): 1.9 min on 16 vCPUs (Intel Xeon).", "Our DFT code, r²SCAN single point, 2 runs (9 atoms): 12 s (98 k-points) and 19 s (288 k-points) on 4 vCPUs (AMD EPYC).", "Our DFT code, r²SCAN single point with band energies, 3 runs (9 atoms, 200 k-points): from 18 s (bands at 6 k-points) to 24 s (bands at 79 k-points) on 4 vCPUs (AMD EPYC), summing to 65 s.", "Our DFT code, HSE06 single point with band energies (9 atoms, 128 k-points, bands at 3 k-points): 1.8 min on 16 vCPUs (Intel Xeon).", "Our DFT code, HSE06 single point (9 atoms, 128 k-points): 55 s on 16 vCPUs (Intel Xeon).", "Our DFT code, r²SCAN single point with band energies (9 atoms, 162 k-points, bands at 4 k-points): 13 s on 4 vCPUs (Intel Xeon).", "Our DFT code, r²SCAN DFPT Γ-point phonons, permittivity and Born charges with their ground state (9 atoms, 200 k-points, further k-points of its own for the field's response): 65 s on 16 vCPUs (Intel Xeon).", "pydefect, finite-size charge corrections, 11 runs: 2 to 4 s each on 4 vCPUs, summing to 28 s.", "Its runs, timed or not, include those on the perfect crystal, and the semilocal search for the defect's structures."]}}